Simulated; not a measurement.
{"formula": "Mn3Ir", "space_group": "P6_3/mmc", "property": "electric field gradients and quadrupole couplings", "method": {"name": "r²SCAN", "program": "dft", "known_error": "These runs use the DFT code's usual PAW data, as the ground state did."}, "notes": ["The gradients are for atoms at rest. Vzz is the tensor's principal value of largest size. A coupling is the size of eQVzz/h, for the isotope's tabulated quadrupole moment Q (Stone, IAEA, INDC(NDS)-0833, 2021).", "Spin–orbit coupling is left out, which can move the gradients at and beside Ir. In our tests it moved some heavy elements' by next to nothing, and Bi's in Bi₂Se₃ by over half.", "The remaining notes are on the crystal's structure and ground state.", "r²SCAN can give a metal moments that are too large, or that the real one lacks, and can choose the wrong order.", "r²SCAN's large moments on Mn made several metals' volumes over 5% too large in our tests."], "caution": "Some of these results are doubtful; see the notes after them.", "values": {"sites": {"Mn": {"Vzz_1e21_V_per_m2": 2.13, "asymmetry": 0.11, "isotope": "55Mn", "quadrupole_coupling_size_MHz": 17.0, "highest_NQR_line_MHz": 5.08}, "Ir": {"Vzz_1e21_V_per_m2": 7.25, "asymmetry": 0.8, "Vzz_axis": "at right angles to c (towards a neighbouring Mn)", "isotope": "191Ir", "quadrupole_coupling_size_MHz": 143, "highest_NQR_line_MHz": 78.8}}}, "structure": {"cell": {"a": 5.433, "c": 4.42}, "sites": [["Mn", "6h", 0.8305, 0.661, 0.25], ["Ir", "2c", "1/3", "2/3", 0.25]], "relaxed_in": "r²SCAN", "starting_structure": "a calculated one from the Materials Project"}, "ground_state": {"method": "r²SCAN", "program": "dft", "energy_above_hull_meV_per_atom": 28, "magnetic_order": "ferrimagnetic"}, "notes_on_the_results": {"notes": ["By Löwdin's projections in the DFT code, Ir's d orbitals hold 8.28 electrons, and dxy + dx²−y² − (dxz + dyz)/2 − dz² is +0.04, with z along the axis of Vzz. These counts move charge from anions to cations, so they compare only between sites with like neighbours, and to about 0.03 electron. A positive imbalance makes Vzz more positive, but uneven p orbitals, which aren't counted, often outweigh it.", "The gradient at Ir is less sure than the known error says.", "At Mn, a coarser mesh of k-points may change the gradient by up to a quarter, or by 0.04 × 10²¹ V/m² where it is small.", "The gradients are those of the magnetic state, whose order, uneven filling of the orbitals or slight distortion can give a site a gradient or an asymmetry that the structure's symmetry forbids. Where it makes a site's atoms differ, the largest is given. Vzz runs from +0.90 to +2.13 at Mn. An NQR line leaves out the hyperfine field of that order, which would split it.", "The remaining notes are on the crystal's structure and ground state.", "The crystal lies 28 meV per atom above another structure of this formula, one built by analogy with a form of Re₃Ir, in space group Pm-3m.", "A non-collinear magnetic order, of which none was calculated, is likely to be lower.", "In its magnetic order, a distortion strains the crystal by up to 1.0% and shifts atoms by up to 0.06 Å, which is averaged out in the structure that is given."]}, "run_times": {"this_property": ["r²SCAN single point with electric field gradients (8 atoms, 3,744 k-points, spin-polarised): 1.9 min on 16 vCPUs (Intel Xeon).", "r²SCAN single point with electric field gradients on a coarser k-mesh as a check (8 atoms, 1,728 k-points, spin-polarised): 57 s on 16 vCPUs (Intel Xeon).", "r²SCAN single point (8 atoms, 768 k-points, spin-polarised): 34 s on 16 vCPUs (AMD EPYC).", "Together these used 55 vCPU-minutes."]}}